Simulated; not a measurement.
{"formula": "Tl2AmP2S7", "space_group": "C2/m", "property": "magnetic ground state among collinear orders", "method": {"name": "r²SCAN+rVV10", "program": "dft", "known_error": "On compounds of Ce, Yb and the actinides in our tests, it told rightly whether a magnet has a net moment or is an antiferromagnet in 29 of 41, and gave moments to 30 of 43 that have no magnetic order."}, "notes": ["The moments are spins alone, and a site's is that within a sphere whose radius is about 0.4 of its atom's shortest bond.", "A label such as S4 counts that element's sites, in the structure's order.", "The values with spin–orbit coupling rest on a further run, with no atom moved and the spins started along c. All the others leave it out.", "Nearly all the compounds of Am from which the hull is built are copies of like elements' compounds, so a missing competing phase is likelier than usual.", "A partly filled 5f shell has several states in r²SCAN, and a calculation can end in one that is up to 0.1 eV per atom above the lowest, with another gap and another ranking of the magnetic orders. In our tests against measurement, r²SCAN bound trivalent americium too weakly, by about 0.8 eV for each Am atom, and tetravalent by 0.4. So it can make americium divalent where it really isn't.", "The moments on americium are the spins alone, without the orbital moment. In trivalent americium, the usual kind, the orbital moment cancels the spin, so americium may really have no moment.", "r²SCAN puts the filled 5f levels of americium too high and the empty ones too low, so the real gap may be much wider than r²SCAN's.", "The ground state's band edges weren't searched for again with spin–orbit coupling, so its gap with that may be too wide. The ground state's two gaps alone don't show whether spin–orbit coupling has inverted the bands.", "With spin–orbit coupling a gap in r²SCAN+rVV10 is usually too narrow, unless the bands are inverted, so it needn't be nearer the real one than the gap without."], "caution": "Some of these results are doubtful; see the notes after them.", "values": {"magnetic_order": "antiferromagnetic", "kind_of_order_is_decided_in_this_method": true, "net_moment_μB_per_formula_unit": 0.0, "site_moments_μB": {"Am": [5.91, -5.91], "S4": [0.03, -0.03]}, "with_spin_orbit": {"sizes_of_spin_moments_μB": {"Am": 5.71}}, "without_it_on_the_same_k_points": {"sizes_of_spin_moments_μB": {"Am": 5.91}}, "list_of_orders": [{"order": "the ground state's order (spins opposed in half of the Am–Am pairs at 5.34 Å, all at 6.59 Å, none at 7.23 Å and all at 7.62 Å)", "energy_meV_per_magnetic_atom": -3.3}, {"order": "spins opposed in half of the Am–Am pairs at 5.34 Å, all at 6.59 Å, none at 7.23 Å and none at 7.62 Å", "energy_meV_per_magnetic_atom": -3.2}, {"order": "spins opposed in half of the Am–Am pairs at 5.34 Å, all at 6.59 Å, all at 7.23 Å and all at 7.62 Å", "energy_meV_per_magnetic_atom": -3.1}, {"order": "spins opposed in half of the Am–Am pairs at 5.34 Å, all at 6.59 Å, all at 7.23 Å and none at 7.62 Å", "energy_meV_per_magnetic_atom": -3.1}, {"order": "parallel spins", "energy_meV_per_magnetic_atom": 0}, {"order": "spins opposed in all of the Am–Am pairs at 5.34 Å, none at 6.59 Å, none at 7.23 Å and all at 7.62 Å", "energy_meV_per_magnetic_atom": 0.7}]}, "structure": {"cell": {"a": 20.15, "b": 6.59, "c": 9.437, "beta": 108.74}, "sites": [["Tl", "4i", 0.0138, 0, 0.2549], ["Tl", "4i", 0.314, 0, 0.6863], ["Am", "4i", 0.3499, 0, 0.1631], ["P", "4i", 0.1651, 0, 0.0612], ["P", "4i", 0.4504, 0, 0.5253], ["S", "4i", 0.2176, 0, 0.9078], ["S", "4i", 0.2321, 0, 0.2736], ["S", "4i", 0.4808, 0, 0.749], ["S", "8j", 0.1027, 0.2502, 0.5756], ["S", "8j", 0.1005, 0.2468, 0.0265]], "relaxed_in": "r²SCAN+rVV10", "starting_structure": "a guess, made by putting other elements into another crystal's structure, with its cell estimated from like compounds, by learned potentials and a fit to DFT's volumes"}, "ground_state": {"method": "r²SCAN+rVV10", "program": "dft", "energy_above_hull_meV_per_atom": 0}, "notes_on_the_results": {"notes": ["By their coarse meshes of k-points, the list's energies can be several meV off.", "Spins are opposed in half of the Am–Am pairs at 5.35 Å and in all at 6.59 Å. The spins form (1 1 −1) layers 2.0 to 3.4 Å apart, two up and two down.", "This is the lowest state found from 17 collinear starts. The list's distances and energies, per Am, are from rougher runs with fewer k-points, on the structure relaxed from parallel spins. With the two compared states relaxed and with the full k-points, this state lies 3.4 meV per Am below parallel spins. The list leaves out further states, from −0.3 up."]}}